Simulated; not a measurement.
{"material": "A monolayer of NbOFCl (F above, Cl below), of NbOI₂'s type", "series": ["Monolayers of NbOI₂'s type, with X, F and Cl (F above, Cl below): the element X changes"], "method": "Plane-wave PAW DFT in VASP, with static nuclei and a dipole correction, for a free-standing layer. It's relaxed in r²SCAN+rVV10 at 700 eV and 8×6 k-points, and everything is relaxed again in each of r²SCAN, PBEsol and LDA. The polar form's lattice is relaxed. HSE06 gives single points on the r²SCAN+rVV10 structures, at 450 eV and 6×4 k-points. Levels are generalised Kohn–Sham ones, on the mesh and the lines of symmetry, or for HSE06 on its mesh and at the main method's edges and valleys. Spin–orbit coupling is left out unless it's named, and starts with spin were tried in r²SCAN+rVV10. The layer's type of structure is assumed, and it may never have been made in that form. The polar form is tested by shaking it and relaxing it again without symmetry, in one cell. A reversal is the same in every cell, on the polar form's lattice. Its path is a climbing-image elastic band without symmetry, by way of the lowest of several forms that lie midway between the polarities. Any other of those that lies under that band's top gets a band too, and the lowest top, to within 1%, is the barrier. It's tested for a lower way beside it, by its curvatures or, if it's a midway form, by a shake. HSE06's barrier is only the highest of its energies at the summits and wells of r²SCAN+rVV10's path, and not its own saddle's. Real layers switch by nuclei and moving walls, so the barrier gives no coercive field or Curie temperature. The FFT grids are set by hand, so that compared runs share them, and VASP warns wherever one is under its accurate size.", "definitions": "The layer has metal–oxygen chains along x, which halogens bridge along y, in a rectangular cell of 8 atoms. Its polar shift is the metals' along x, from midway between their oxygens. The pairing is the difference between the long and short metal–metal distances along y. The polarisation is the dipole per area, from Berry phases on the straight way from no shift, and the effective charge is a metal's share of that dipole over the shift. The potential's step is the electrostatic potential in the vacuum above less that below, and so is positive where the dipole points up. An electron's vacuum level is that much higher below than above. The barrier is the top of the path over the polar form, with that form's lattice held.", "known_errors": ["Against measurements, r²SCAN+rVV10's mean absolute error, as a share of their mean, is 0.4% for lattice constants (16 values; 8% in changes between like cases, with 15 of 16 the right way; mark met); 21% for polar displacements in the types of NbOI₂ and CuInP₂S₆ (8 values, mostly too low; 33% in changes between like cases, with 5 of 5 the right way; mark missed); 5% for the metals' pairing in NbOI₂'s type (3 values, mostly too high; 16% in changes between like cases, with 3 of 3 the right way; mark met); and it's right on whether one cell is polar, antipolar or centred for 17 of 17 compounds (mark met). The marks are our own, and were set beforehand. Nearly all those measurements are of bulk crystals, and some at room temperature. They don't include the lattices of SnS, SnSe, GeS or GeSe, on which the methods differ far more.", "Polarisations and barriers weren't checked against measurements. In an early sample of these monolayers, r²SCAN+rVV10's barriers differ from the RPA's by 4.6% (4 cases, mostly above, and 8% at worst). A barrier depends steeply on the lattice. Repeats with other shakes and four times the search found no lower form, and moved the relaxed barriers by up to 0.2 meV a cell in SnS, GeSe and In₂Se₃, and 2.5 meV (0.9%) in CuInP₂S₆.", "In an early sample, Quantum ESPRESSO differs from VASP by 0.1% (2 cases, mostly below, and 0.8% at worst) in the polarisation, and 3.0% (2 cases, and 47% at worst) in the barrier. Each such percentage is the sum of the differences' sizes over the sum of the values'. A later case can differ by more than the sample's worst.", "Band edges and gaps weren't checked against measurements. These methods' gaps, HSE06's included, are usually under a free layer's quasiparticle gap."], "verdict": {"r²SCAN+rVV10": "The polar form is a local minimum.", "r²SCAN": "The polar form is a local minimum.", "PBEsol": "The polar form is a local minimum.", "LDA": "It has no polar well along x. When shaken it falls by 2.0 meV a cell, to a form whose shift is 0.01 Å in size. So no barrier is given.", "methods_agree_on_whether_it_has_a_stable_polar_form": "no", "lower_forms": "Another form, listed below or met on the path of reversal, lies under it by at least 5 meV a cell in r²SCAN+rVV10, 6 meV a cell in r²SCAN and 4 meV a cell in PBEsol."}, "form_relaxed_from_a_polar_start": {"r²SCAN+rVV10": {"lattice_A": [3.837, 6.336], "thickness_A": 3.5, "polar_shift_A": 0.088, "pairing_A": 0.696}, "r²SCAN": {"lattice_A": [3.85, 6.358], "thickness_A": 3.5, "polar_shift_A": 0.103, "pairing_A": 0.704}, "PBEsol": {"lattice_A": [3.841, 6.311], "thickness_A": 3.48, "polar_shift_A": 0.087, "pairing_A": 0.673}, "LDA": {"lattice_A": [3.798, 6.266], "thickness_A": 3.45, "polar_shift_A": 0.001, "pairing_A": 0.66}, "r²SCAN+rVV10_bonds_A": ["Nb: 1 O at 1.84, 1 O at 2.01, 1 F at 2.10, 1 F at 2.14, 1 Cl at 2.41, 1 Cl at 2.49"], "polarisation_pC_per_m": {"r²SCAN+rVV10": 115.0, "r²SCAN": 133.0, "PBEsol": 118.0, "HSE06": 113.0}, "effective_charge_e": {"r²SCAN+rVV10": 10.0, "r²SCAN": 9.8, "PBEsol": 10.3, "HSE06": 9.8}, "potential's_step_V": {"r²SCAN+rVV10": -0.976, "r²SCAN": -0.942, "PBEsol": -0.995, "LDA": -1.104, "HSE06": -1.087}, "gap_eV": {"r²SCAN+rVV10": 0.753, "r²SCAN": 0.785, "PBEsol": 0.409, "PBEsol with spin–orbit coupling": 0.406, "LDA": 0.259, "HSE06": 1.589}, "valence_and_conduction_edges_against_the_vacuum_above_eV": {"r²SCAN+rVV10": [-6.679, -5.926], "r²SCAN": [-6.646, -5.861], "PBEsol": [-6.34, -5.931], "PBEsol with spin–orbit coupling": [-6.34, -5.934], "LDA": [-6.588, -6.329], "HSE06": [-7.304, -5.715]}, "their_places": {"r²SCAN+rVV10": ["0.62 of the way from X to S", "Y"], "PBEsol with spin–orbit coupling": ["0.85 of the way from X to S", "Y"], "HSE06": ["0.62 of the way from X to S", "Y"]}}, "other_forms'_energies_on_that_lattice_meV_per_cell": {"with no polar shift": {"r²SCAN+rVV10": 11.91, "r²SCAN": 21.98, "PBEsol": 11.71, "LDA": -0.01, "HSE06": 33.24}, "with the cell's two metals shifted opposite ways": {"r²SCAN+rVV10": 0.93, "r²SCAN": 0.92, "PBEsol": 0.95, "LDA": "relaxes to no shift"}, "antipolar, with alternate rows of cells reversed": {"r²SCAN+rVV10": -2.5, "r²SCAN": -3.3, "PBEsol": -1.0}}, "other_forms'_energies_on_their_own_lattices_meV_per_cell": {"with no polar shift": {"r²SCAN+rVV10": 6.47, "r²SCAN": 11.24, "PBEsol": 6.14, "LDA": -0.01}, "with the cell's two metals shifted opposite ways": {"r²SCAN+rVV10": -4.83, "r²SCAN": -6.1, "PBEsol": -4.12, "LDA": -0.15}}, "reversal_with_the_lattice_held": {"barrier_meV_per_cell": {"r²SCAN+rVV10": 5.95, "r²SCAN": 10.84, "PBEsol": 5.85, "HSE06": 16.47}, "methods_agree_that_the_top_is_above_the_polar_form": "yes", "route": {"r²SCAN+rVV10": "By the form with the cell's two metals shifted opposite ways, with a top on each side of that.", "r²SCAN": "By the form with the cell's two metals shifted opposite ways, with a top on each side of that.", "PBEsol": "By the form with the cell's two metals shifted opposite ways, with a top on each side of that."}, "r²SCAN+rVV10_path": {"note": "The second half is the first one's image.", "distance_over_all_atoms_A": [0.0, 0.05, 0.11, 0.15, 0.18, 0.21], "energy_meV_per_cell": [0.0, 1.7, 6.0, 4.0, 1.5, 0.9], "polar_shift_A": [0.09, 0.08, 0.04, 0.02, 0.01, 0.0], "bonds_at_the_top_A": ["Nb: 1 O at 1.83, 1 O at 2.01, 1 F at 2.10, 1 F at 2.13, 1 Cl at 2.41, 1 Cl at 2.49", "Nb: 1 O at 1.92, 1 O at 1.93, 1 F at 2.10, 1 F at 2.15, 1 Cl at 2.40, 1 Cl at 2.49"], "largest_force_left_at_the_top_eV_per_A": 0.008}}, "other_forms_in_larger_cells": {"search": "The learned potential PET-MAD relaxed 96 shaken starts in cells of 1×1, 2×1 and 1×2, on the polar form's lattice. r²SCAN+rVV10 then roughly relaxed its lowest other forms, which can lead back to one that is listed above.", "r²SCAN+rVV10": [{"cell": "1×1", "energy_over_the_polar_form_meV_per_cell": 1.0, "space_group_within_0.1_A": "P2", "size_of_its_step_V": 0.98, "thickness_A": 3.51}, {"cell": "1×2", "energy_over_the_polar_form_meV_per_cell": -1.0, "space_group_within_0.1_A": "P1", "size_of_its_step_V": 0.98, "thickness_A": 3.51}]}, "r²SCAN+rVV10_structure_relaxed_from_a_polar_start": {"cell_A": [[3.8372, 0.0, 0.0], [0.0, 6.3355, 0.0], [0.0, 0.0, 18.0]], "fractional_positions": {"Nb": "0.0321 0.7775 0.5110; 0.0321 0.2225 0.5110", "O": "0.5093 0.7661 0.5168; 0.5093 0.2339 0.5168", "F": "0.0015 0.0000 0.5973; 0.0032 0.5000 0.5787", "Cl": "0.0151 0.0000 0.4027; 0.9992 0.5000 0.4134"}}, "run_times": ["r²SCAN+rVV10 relaxation in VASP, 4 runs (8 atoms): 831 to 1,592 s each on 16 vCPUs (AMD EPYC).", "r²SCAN+rVV10 single point and bands in VASP (8 atoms): 412 s on 32 vCPUs (AMD EPYC).", "r²SCAN+rVV10 relaxation in VASP, 9 runs (8 to 16 atoms): 414 to 1,836 s each on 32 vCPUs (AMD EPYC).", "r²SCAN+rVV10 elastic band in VASP, 3 runs (8 atoms): 2,079 to 3,329 s each on 32 vCPUs (AMD EPYC).", "r²SCAN+rVV10 Berry phases in VASP (8 atoms): 1,472 s on 32 vCPUs (Intel Xeon).", "r²SCAN relaxation in VASP, 3 runs (8 atoms): 479 to 1,927 s each on 16 vCPUs (AMD EPYC, Intel Xeon).", "r²SCAN single point and bands in VASP (8 atoms): 373 s on 32 vCPUs (Intel Xeon).", "r²SCAN relaxation in VASP, 7 runs (8 to 16 atoms): 216 to 2,391 s each on 32 vCPUs (AMD EPYC, Intel Xeon).", "r²SCAN elastic band in VASP, 3 runs (8 atoms): 1,869 to 3,248 s each on 32 vCPUs (AMD EPYC, Intel Xeon).", "r²SCAN Berry phases in VASP (8 atoms): 975 s on 32 vCPUs (AMD EPYC).", "PBEsol relaxation in VASP, 9 runs (8 to 16 atoms): 255 to 1,159 s each on 16 vCPUs (AMD EPYC, Intel Xeon).", "PBEsol single point and bands in VASP (8 atoms): 318 s on 16 vCPUs (AMD EPYC).", "PBEsol single point and bands with spin–orbit coupling in VASP (8 atoms): 1,127 s on 32 vCPUs (Intel Xeon).", "PBEsol elastic band in VASP, 2 runs (8 atoms): 1,829 to 2,050 s each on 32 vCPUs (AMD EPYC, Intel Xeon).", "PBEsol Berry phases in VASP (8 atoms): 1,740 s on 32 vCPUs (AMD EPYC).", "LDA relaxation in VASP, 6 runs (8 atoms): 155 to 1,504 s each on 16 vCPUs (AMD EPYC, Intel Xeon).", "LDA single point and bands in VASP (8 atoms): 324 s on 16 vCPUs (Intel Xeon).", "HSE06 single point in VASP, 4 runs (8 atoms): 1,190 to 1,638 s each on 32 vCPUs (AMD EPYC, Intel Xeon).", "r²SCAN+rVV10 single points with spin in VASP (8 atoms): 987 s on 32 vCPUs (Intel Xeon).", "r²SCAN+rVV10 single points with spin in VASP (8 atoms): 1,833 s on 16 vCPUs (AMD EPYC).", "HSE06 Berry phases in VASP (8 atoms): 1,095 s on 16 vCPUs (AMD EPYC).", "a search for other forms with the learned potential PET-MAD (16 atoms): 109 s on 16 vCPUs (AMD EPYC).", "r²SCAN+rVV10 single points in VASP (8 atoms): 255 s on 16 vCPUs (AMD EPYC).", "r²SCAN+rVV10 single points in VASP (16 atoms): 222 s on 32 vCPUs (AMD EPYC)."]}